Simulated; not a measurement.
{"formula": "C14H10Cl4Fe2N8", "space_group": "P2_1/c", "property": "orbital make-up of the electronic states", "method": {"name": "r²SCAN+rVV10, with Löwdin's projections of the states", "program": "our DFT code", "known_error": "In our tests on 61 crystals, our DFT code and VASP agreed within 0.05 eV on a centre and 1 point on a share nine times in ten, but another choice of orbitals often changes a share by 10 to 60% of itself, and typically moves a centre by 0.1 eV, or by 0.3 for an early metal's d and 0.7 for a metal's p."}, "notes": ["Our DFT code projects the states on free atoms' orbitals, made orthogonal by Löwdin's method, and our own script averages over energy, so counts and shares are approximate.", "A shell's centre is the mean energy of the middle 80% of its filled states, over all its element's atoms, and its marks are the means around their 10% and 90% points. Its count includes its share of the bonds, so a formally empty shell has one too.", "Energies are from the valence-band top, and states are counted down to −12 eV. A shell may have gaps between its marks, so its centre is a mean and needn't be a level. Weight in a distant band can pull a mark far out, and the centre too.", "The shares of the highest filled and the lowest empty state are means over any states that are degenerate with them. Those within 0.3 eV can differ, since a flatter band nearby can outweigh that state.", "The rest of the states lies in shells that aren't named, such as most elements' outer s, or in no orbital, as between the atoms. Most metals' empty p shells aren't projected on, so their neighbours' counts and shares take in part of that weight.", "The remaining notes are on the crystal's structure and ground state.", "Without a U, the gap in r²SCAN+rVV10 of a compound with moments on an open d shell can be several times too narrow.", "r²SCAN+rVV10 can choose the wrong magnetic order, or give one to a crystal that really has none."], "caution": "Some of these results are doubtful; see the notes after them.", "values": {"filled_shells": {"Fe 3d": {"electrons_per_atom": 6.2, "centre_eV": -3.32, "lower_mark_eV": -5.5, "upper_mark_eV": -0.4}, "C 2p": {"electrons_per_atom": 2.4, "centre_eV": -6.47, "lower_mark_eV": -10.0, "upper_mark_eV": -3.0}, "N 2p": {"electrons_per_atom": 3.2, "centre_eV": -6.16, "lower_mark_eV": -10.4, "upper_mark_eV": -3.2}, "H 1s": {"electrons_per_atom": 0.6, "centre_eV": -7.45, "lower_mark_eV": -10.3, "upper_mark_eV": -4.9}, "Cl 3p": {"electrons_per_atom": 5.6, "centre_eV": -3.79, "lower_mark_eV": -5.3, "upper_mark_eV": -2.3}}, "shares_within_0.3_eV_of_the_valence_band_top_percent": {"Fe 3d": 86, "C 2p": 6, "Cl 3p": 4, "N 2p": 2, "the rest": 2}, "shares_within_0.3_eV_of_the_conduction_band_bottom_percent": {"Fe 3d": 82, "C 2p": 6, "N 2p": 5, "Cl 3p": 4, "the rest": 2}, "shares_of_the_highest_filled_state_percent": {"Fe 3d": 88, "Cl 3p": 5, "C 2p": 4, "N 2p": 2, "the rest": 1}, "shares_of_the_lowest_empty_state_percent": {"Fe 3d": 92, "Cl 3p": 2, "C 2p": 1, "N 2p": 1, "the rest": 3}}, "structure": {"cell": {"a": 14.343, "b": 9.038, "c": 6.548, "beta": 92.65}, "sites": [["Fe", "4e", 0.231, 0.1603, 0.1915], ["C", "4e", 0.0357, 0.5469, 0.546], ["C", "4e", 0.1592, 0.6456, 0.6713], ["C", "4e", 0.2558, 0.6636, 0.7414], ["C", "4e", 0.2964, 0.6977, 0.2728], ["C", "4e", 0.3909, 0.691, 0.3241], ["C", "4e", 0.3957, 0.5449, 0.8132], ["C", "4e", 0.4418, 0.6782, 0.8429], ["N", "4e", 0.0206, 0.6896, 0.5881], ["N", "4e", 0.0977, 0.7451, 0.165], ["N", "4e", 0.1248, 0.5134, 0.5997], ["N", "4e", 0.3041, 0.5367, 0.7636], ["H", "4e", 0.0393, 0.2507, 0.9444], ["H", "4e", 0.2544, 0.5985, 0.2523], ["H", "4e", 0.424, 0.5843, 0.3487], ["H", "4e", 0.4315, 0.0605, 0.328], ["H", "4e", 0.4838, 0.1801, 0.6207], ["Cl", "4e", 0.1487, 0.1327, 0.5458], ["Cl", "4e", 0.3352, 0.1838, 0.8962]], "relaxed_in": "r²SCAN+rVV10", "starting_structure": "a measured one from the Crystallography Open Database"}, "ground_state": {"method": "r²SCAN+rVV10", "program": "our DFT code", "energy_above_hull_meV_per_atom": 189, "magnetic_order": "antiferromagnetic", "kind_of_order_is_decided_in_this_method": false}, "notes_on_the_results": {"notes": ["What a shell has below the lowest energy that is counted, as in the 2s bands of N, O and F, is left out, so its count can be short. That limit may run through a band here, so the marks and centres of C 2p, N 2p and H 1s may depend on it.", "The remaining notes are on the crystal's structure and ground state.", "Its volume ends 5% smaller than in the measured structure from which it began. The calculation leaves out thermal and zero-point expansion.", "The magnetic order is undecided, since the lowest states are too close to rank with confidence."]}, "run_times": {"this_property": ["Our DFT code, r²SCAN+rVV10 single point with density of states (76 atoms, 60 k-points, 216-point k-mesh for the density of states, spin-polarised): 21 min on 16 vCPUs (AMD EPYC)."]}}